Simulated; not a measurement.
{"material": "amorphous SiO₂/largely crystalline HfO₂ with an oxide layer of 50% C and 50% Sr", "family": "dipole layers between amorphous silica and largely crystalline hafnia", "design": {"dopant": "C", "codopant": "Sr", "share": 50}, "added_cations_1e14_per_cm2": {"C": 3.63, "Sr": 3.63}, "method": "Learned potentials made this structure. NEP89 quenched the two films, and PET-MAD relaxed them, and then, with every mass set to 25 u, melted the middle of the stack at 5000 K, held it at 3200 K for 4.5 ps, cooled it to 1400 K in 9 ps and then to 100 K, and relaxed it. r²SCAN at 500 eV (PAW, Γ point, dipole correction) then relaxed it for up to 12 steps, towards 0.12 eV/Å. Atoms tagged 0 stayed where the potentials put them, and those tagged 2 moved as one body. The undoped stacks' and crystalline oxides' values were calculated beforehand in the DFT code, with the same PAW files. A threshold shift is the vacuum step of a blank, which is the same stack with a layer of HfO₂, less this stack's. In trials with C alone, no chain of bonds joined the silica to the hafnia in 12 of 16 cells. The shift of such a cell is that of two separate faces with the oxide between them, and not of a bonded gate stack. About half of the carbon was free CO₂.", "check_against_measurements": "This method missed its check: for six elements, differences between mean shifts were 0.32 V off, where 0.25 was allowed and predicting no change gives 0.44. That supports a large change's direction, and not its size. The other quantities are unchecked. No measured shift was compared for C. Measured with Sr alone, in other stacks: the most negative of five caps of unknown dose (Kirsch et al., Applied Physics Letters, 2008), whose shifts were 0.25 to 0.6 V in size (Sivasubramani et al., VLSI Symposium 2007).", "limits": "There is no silicon channel, gate metal or fixed charge, and the layer was put at the interface by hand. The potentials have no explicit long-range electrostatics. PET-MAD's energies favour large dipoles more than r²SCAN's do, so it probably exaggerates differences between layers. The slab's free faces can set its gap. The melt's height is fixed by an assumed volume for each oxide, which the added thickness mostly repeats.", "note": "This is one small glass. Its step scatters from glass to glass by 0.6 to 1.2 V, depending on the layer, so only the mean of many is a prediction. A state's shares are as the DFT code divides it among the atoms, and another division would give other shares.", "zero_of_the_shifts": "The blank only adds HfO₂ to HfO₂, which should shift nothing, yet its vacuum step lies 0.26 ± 0.05 V from that of the stack with no layer, for an unknown cause. So the zero of these shifts is unsure by about that much, and those from the blank were mostly more negative than the measured ones.", "threshold_shift_of_all_cells_V": {"mean": -0.908, "standard_error": 0.102, "cells": 125, "mean_from_the_stack_with_no_layer": -0.639}, "r2SCAN": {"vacuum_step_hafnia_less_silica_eV": -2.363, "slab_gap_eV": 3.33, "highest_filled_state_shares": {"Si": 0.04, "O": 0.94, "Hf": 0.0, "C": 0.0, "Sr": 0.01}, "lowest_empty_state_shares": {"Si": 0.0, "O": 0.39, "Hf": 0.61, "C": 0.0, "Sr": 0.0}, "threshold_shift_V": 0.58, "largest_force_left_eV_per_angstrom": 0.063, "dopants": {"C": {"effective_coordination_number": 2.66, "oxygen_bond_angstrom": 1.25, "share_of_its_oxygens_on_Si": 0.27, "share_of_its_oxygens_on_Hf": 0.18}, "Sr": {"effective_coordination_number": 4.88, "oxygen_bond_angstrom": 2.515, "share_of_its_oxygens_on_Si": 0.3, "share_of_its_oxygens_on_Hf": 0.6}}, "Si_O_Si_bridges": 43, "oxygens_on_one_Si": 10, "O_O_bonds": 0}, "structure_from_the_learned_potentials": {"cell_angstrom": [10.5, 10.5, 30.0], "elements": "Si Si Si O O Si O Si O O O O O Si O Si O Si O O O Si O O Si O O O O O Si Si Si O Si Si O Si O O O O Si O Si O O O O O Si Si O O O Si Si O O O Si O O Si O O O O O O O O O O Hf O Hf Hf Hf O O Hf O O O O O O Hf Hf O Hf Hf O O Hf Hf O O Hf Hf Hf O O O Hf O Hf O Hf Hf O O O O O Hf O O Hf O O O O O O O O O O Hf O O O O O Hf O O Hf O O O Hf O C O O O Sr O O O O Sr O O Sr Sr C O C O C", "tags": "01111111100001010101110111110010001100111110011111000000000100001001011121112222112112211221212212122121211122121112112211112121121122212122222111111111111111111111", "positions_angstrom": [[6.223, 4.49, 6.639], [6.077, 4.373, 9.719], [8.266, 2.452, 9.921], [3.973, 2.418, 12.41], [7.877, 6.752, 16.76], [1.226, 5.409, 10.888], [1.033, 4.886, 9.366], [8.875, 7.979, 16.665], [8.962, 7.312, 13.025], [4.187, 0.811, 5.988], [7.568, 8.087, 6.09], [6.368, 3.982, 8.167], [7.666, 4.291, 5.891], [3.917, 6.07, 13.662], [9.73, 7.758, 7.571], [4.811, 1.027, 12.137], [4.166, 2.169, 8.182], [7.297, 0.189, 13.646], [9.373, 4.705, 7.825], [6.532, 9.709, 14.588], [4.222, 10.103, 12.673], [3.846, 8.731, 11.872], [4.89, 8.663, 6.443], [9.799, 5.7, 19.015], [8.779, 8.539, 11.917], [6.194, 5.924, 10.121], [10.246, 8.67, 11.199], [7.896, 0.978, 10.539], [3.679, 10.112, 8.282], [10.27, 10.38, 7.299], [7.666, 0.39, 8.999], [9.988, 9.17, 8.312], [6.169, 7.696, 6.899], [6.127, 0.39, 8.464], [6.295, 7.53, 10.105], [3.918, 3.905, 11.712], [9.416, 6.224, 5.541], [9.2, 7.764, 6.036], [9.698, 3.164, 10.094], [2.383, 4.396, 11.542], [3.648, 7.503, 12.921], [0.001, 5.324, 11.847], [1.207, 8.447, 10.46], [8.571, 9.499, 8.99], [10.389, 3.931, 8.838], [7.61, 7.979, 10.946], [8.248, 1.813, 8.376], [7.196, 3.504, 10.489], [1.728, 6.928, 10.57], [4.996, 8.262, 10.792], [9.216, 4.729, 6.195], [3.746, 9.859, 6.662], [6.428, 7.874, 8.522], [5.076, 3.48, 6.033], [2.205, 9.547, 6.121], [0.645, 10.102, 5.965], [0.906, 2.618, 6.296], [0.977, 9.071, 8.933], [0.717, 1.18, 5.493], [4.636, 3.887, 10.267], [3.995, 2.358, 6.562], [5.842, 6.102, 6.6], [2.51, 2.918, 6.17], [4.596, 0.791, 8.945], [4.678, 0.888, 10.522], [0.59, 2.769, 7.916], [10.373, 3.712, 5.619], [2.447, 9.208, 11.168], [10.183, 8.895, 5.27], [9.867, 6.176, 14.698], [6.292, 1.147, 12.751], [4.634, 5.021, 12.65], [9.78, 4.672, 22.908], [8.3, 8.322, 20.106], [6.499, 2.082, 20.599], [5.931, 8.858, 19.416], [1.031, 0.537, 23.201], [6.28, 8.445, 24.298], [2.776, 3.198, 24.3], [6.28, 9.919, 22.908], [4.45, 6.389, 20.978], [9.726, 1.775, 20.442], [6.28, 1.946, 22.715], [1.089, 1.042, 21.089], [8.045, 9.281, 17.212], [4.528, 1.902, 24.673], [1.03, 1.907, 24.673], [4.482, 0.745, 21.022], [4.377, 4.943, 19.341], [9.78, 3.2, 24.3], [2.781, 9.922, 22.914], [9.741, 6.973, 20.53], [6.277, 3.197, 24.299], [0.332, 2.947, 19.254], [1.03, 7.155, 24.673], [9.783, 8.449, 24.302], [4.504, 10.35, 19.114], [2.78, 1.949, 22.714], [6.328, 0.899, 18.945], [4.53, 0.535, 23.199], [4.528, 5.783, 23.193], [7.863, 9.988, 19.052], [6.283, 7.195, 22.711], [2.615, 3.973, 20.06], [8.026, 1.902, 24.671], [1.667, 8.321, 17.929], [6.182, 5.86, 19.122], [2.794, 2.064, 20.576], [8.031, 7.152, 24.666], [1.029, 5.788, 23.197], [6.47, 7.199, 20.504], [1.026, 4.349, 24.726], [1.483, 4.45, 17.058], [3.03, 1.228, 18.846], [2.742, 7.42, 16.59], [4.528, 4.343, 24.721], [1.048, 4.767, 18.982], [4.995, 3.295, 20.248], [9.786, 1.951, 22.716], [2.781, 8.447, 24.3], [3.046, 1.156, 15.874], [4.391, 4.637, 17.422], [2.562, 5.343, 14.286], [8.105, 3.048, 20.076], [8.028, 4.344, 24.722], [8.012, 6.012, 21.151], [9.782, 9.922, 22.913], [7.999, 0.593, 21.068], [9.168, 8.272, 15.013], [6.279, 4.669, 22.908], [2.545, 7.37, 20.66], [0.802, 8.197, 19.918], [4.531, 7.15, 24.666], [2.779, 7.198, 22.713], [9.791, 7.201, 22.714], [1.941, 10.066, 16.928], [8.029, 5.784, 23.195], [1.041, 5.938, 21.093], [2.777, 4.671, 22.911], [8.03, 0.533, 23.2], [4.532, 9.592, 24.725], [8.028, 9.594, 24.725], [1.032, 9.597, 24.73], [3.059, 5.531, 16.269], [2.586, 6.291, 18.926], [3.098, 0.144, 16.551], [4.725, 6.259, 15.044], [7.679, 2.614, 16.089], [1.682, 1.407, 10.316], [0.456, 4.17, 13.761], [0.781, 1.834, 12.406], [8.351, 9.889, 12.654], [4.188, 10.077, 17.018], [9.802, 2.56, 15.425], [0.842, 1.784, 17.172], [8.347, 1.284, 14.373], [9.554, 0.555, 18.895], [7.826, 4.601, 17.765], [5.772, 8.195, 16.084], [9.371, 7.209, 14.26], [3.176, 8.856, 19.444], [1.237, 1.62, 11.355], [10.343, 7.971, 17.341], [8.566, 2.174, 15.338]]}, "structure_after_r2SCAN": {"cell_angstrom": [10.5, 10.5, 30.0], "elements": "Si Si Si O O Si O Si O O O O O Si O Si O Si O O O Si O O Si O O O O O Si Si Si O Si Si O Si O O O O Si O Si O O O O O Si Si O O O Si Si O O O Si O O Si O O O O O O O O O O Hf O Hf Hf Hf O O Hf O O O O O O Hf Hf O Hf Hf O O Hf Hf O O Hf Hf Hf O O O Hf O Hf O Hf Hf O O O O O Hf O O Hf O O O O O O O O O O Hf O O O O O Hf O O Hf O O O Hf O C O O O Sr O O O O Sr O O Sr Sr C O C O C", "tags": "01111111100001010101110111110010001100111110011111000000000100001001011121112222112112211221212212122121211122121112112211112121121122212122222111111111111111111111", "positions_angstrom": [[6.223, 4.49, 6.639], [6.094, 4.4, 9.72], [8.265, 2.452, 9.907], [3.97, 2.463, 12.409], [7.87, 7.018, 16.858], [1.206, 5.435, 10.901], [1.021, 4.892, 9.385], [8.903, 8.213, 16.702], [8.946, 7.42, 13.064], [4.187, 0.811, 5.988], [7.568, 8.087, 6.09], [6.368, 3.982, 8.167], [7.666, 4.291, 5.891], [3.937, 6.144, 13.662], [9.73, 7.758, 7.571], [4.819, 1.079, 12.128], [4.166, 2.169, 8.182], [7.316, 0.317, 13.669], [9.373, 4.705, 7.825], [6.565, 9.87, 14.656], [4.251, 10.142, 12.658], [3.859, 8.776, 11.848], [4.89, 8.663, 6.443], [9.808, 5.991, 19.066], [8.77, 8.635, 11.935], [6.252, 5.945, 10.146], [10.244, 8.746, 11.225], [7.886, 0.982, 10.53], [3.679, 10.112, 8.282], [10.27, 10.38, 7.299], [7.668, 0.393, 8.99], [9.988, 9.17, 8.312], [6.169, 7.696, 6.899], [6.127, 0.39, 8.464], [6.311, 7.556, 10.108], [3.914, 3.955, 11.718], [9.416, 6.224, 5.541], [9.2, 7.764, 6.036], [9.697, 3.159, 10.092], [2.382, 4.45, 11.561], [3.658, 7.559, 12.908], [-0.02, 5.354, 11.861], [1.196, 8.483, 10.472], [8.571, 9.499, 8.99], [10.389, 3.931, 8.838], [7.598, 8.058, 10.975], [8.25, 1.813, 8.364], [7.201, 3.508, 10.481], [1.692, 6.958, 10.59], [4.996, 8.283, 10.77], [9.216, 4.729, 6.195], [3.746, 9.859, 6.662], [6.428, 7.874, 8.522], [5.076, 3.48, 6.033], [2.205, 9.547, 6.121], [0.645, 10.102, 5.965], [0.906, 2.618, 6.296], [0.977, 9.071, 8.933], [0.717, 1.18, 5.493], [4.646, 3.946, 10.281], [3.995, 2.358, 6.562], [5.842, 6.102, 6.6], [2.51, 2.918, 6.17], [4.596, 0.791, 8.945], [4.675, 0.924, 10.518], [0.59, 2.769, 7.916], [10.373, 3.712, 5.619], [2.451, 9.237, 11.164], [10.183, 8.895, 5.27], [9.762, 6.299, 14.786], [6.295, 1.229, 12.748], [4.631, 5.058, 12.679], [9.797, 5.011, 22.966], [8.319, 8.618, 20.153], [6.502, 2.36, 20.647], [5.954, 9.143, 19.455], [1.048, 0.876, 23.259], [6.297, 8.784, 24.356], [2.793, 3.537, 24.359], [6.297, 10.258, 22.967], [4.464, 6.685, 21.042], [9.734, 2.076, 20.485], [6.296, 2.285, 22.774], [1.104, 1.378, 21.146], [8.129, 9.541, 17.269], [4.545, 2.241, 24.732], [1.046, 2.246, 24.732], [4.507, 1.021, 21.074], [4.383, 5.226, 19.414], [9.796, 3.539, 24.359], [2.798, 10.261, 22.973], [9.761, 7.266, 20.571], [6.293, 3.536, 24.358], [0.275, 3.255, 19.257], [1.046, 7.494, 24.732], [9.8, 8.788, 24.36], [4.52, 10.63, 19.142], [2.797, 2.288, 22.773], [6.34, 1.187, 18.993], [4.546, 0.874, 23.258], [4.544, 6.122, 23.252], [7.873, 10.268, 19.084], [6.3, 7.534, 22.77], [2.595, 4.25, 20.09], [8.042, 2.241, 24.73], [1.724, 8.528, 17.942], [6.196, 6.124, 19.194], [2.846, 2.359, 20.63], [8.047, 7.491, 24.725], [1.046, 6.127, 23.256], [6.489, 7.485, 20.549], [1.042, 4.688, 24.785], [1.501, 4.71, 17.088], [3.04, 1.512, 18.902], [2.862, 7.624, 16.636], [4.545, 4.682, 24.78], [1.048, 5.043, 18.991], [4.964, 3.566, 20.341], [9.802, 2.29, 22.775], [2.797, 8.786, 24.358], [3.055, 1.418, 15.927], [4.415, 4.872, 17.507], [2.57, 5.473, 14.321], [8.092, 3.341, 20.131], [8.045, 4.683, 24.781], [8.032, 6.324, 21.213], [9.799, 10.26, 22.972], [8.01, 0.899, 21.126], [9.139, 8.429, 15.032], [6.296, 5.008, 22.966], [2.556, 7.667, 20.708], [0.821, 8.472, 19.918], [4.548, 7.489, 24.725], [2.795, 7.538, 22.772], [9.807, 7.54, 22.773], [1.986, 10.29, 16.968], [8.045, 6.123, 23.254], [1.052, 6.255, 21.158], [2.793, 5.01, 22.97], [8.046, 0.872, 23.259], [4.548, 9.931, 24.783], [8.045, 9.932, 24.784], [1.049, 9.936, 24.789], [3.12, 5.724, 16.284], [2.604, 6.571, 18.989], [3.125, 0.398, 16.594], [4.762, 6.366, 15.038], [7.602, 2.738, 16.094], [1.596, 1.453, 10.522], [0.405, 4.334, 13.84], [0.748, 1.949, 12.626], [8.36, 9.987, 12.689], [4.229, 10.353, 17.061], [9.747, 2.74, 15.499], [0.83, 1.999, 17.22], [8.351, 1.448, 14.379], [9.562, 0.845, 18.953], [7.838, 4.837, 17.786], [5.74, 8.37, 16.119], [9.314, 7.343, 14.31], [3.203, 9.13, 19.479], [1.177, 1.707, 11.566], [10.409, 8.182, 17.305], [8.517, 2.325, 15.366]]}, "run_times": ["melt and quench of 2 cells with the learned potential PET-MAD, 64 runs (164 atoms): 3,120 to 6,365 s each on 4 vCPUs (AMD EPYC, Intel Xeon).", "r²SCAN relaxation, 126 runs (164 atoms): 110 to 1,113 s each on 16 vCPUs (AMD EPYC, Intel Xeon).", "HSE06 single point, 4 runs (164 atoms): 417 to 576 s each on 16 vCPUs (AMD EPYC)."]}